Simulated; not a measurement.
{"formula": "TiS2", "space_group": "P-3m1", "property": "relaxed structure and formation energy", "method": {"name": "r²SCAN+rVV10", "program": "dft", "known_error": "On layered crystals in our tests, it missed measured formation enthalpies by 0.08 eV per atom and volumes by 1.9% on average. Its competing phases and elements may have used any of our builds. Put on one zero, their energies agreed within 0.13 meV per atom in nine of ten, but about one magnetic run in fifty ended in another state."}, "notes": ["The hull is built from a list of measured and predicted phases of these elements, in the same method. Most of those were relaxed by a learned potential and then loosely by DFT, which in a few left the potential's cell as it was.", "In our tests the cohesive energies of 22 transition metals missed by 0.4 eV per atom on average, and a compound carries its elements' errors in proportion.", "The formation energy is relative to ω-Ti (lower in r²SCAN+rVV10 than its usual form) and orthorhombic S₈."], "caution": "Some of these results are doubtful; see the notes after them.", "structure": {"cell": {"a": 3.411, "c": 5.74}, "sites": [["Ti", "1a", 0, 0, 0], ["S", "2d", "1/3", "2/3", 0.2448]], "relaxed_in": "r²SCAN+rVV10", "before_relaxation": {"source": "a calculated one from the Materials Project", "space_group": "P-3m1", "cell": {"a": 3.421, "c": 20.183}, "sites": [["Ti", "1a", 0, 0, 0], ["Ti", "2c", 0, 0, 0.3544], ["S", "2d", "1/3", "2/3", 0.0702], ["S", "2d", "1/3", "2/3", 0.4244], ["S", "2d", "1/3", "2/3", 0.7158]]}}, "values": {"formation_energy_eV_per_atom": -1.515, "energy_above_hull_meV_per_atom": 0, "cohesive_energy_eV_per_atom": 5.2, "band_gap_eV": 0.13, "gap_is_direct": false, "least_direct_gap_eV": 0.61, "density_g_per_cm3": 3.22, "volume_Å3_per_atom": 19.28, "magnetic_order": "none", "dimensions_of_bonding": 2, "is_polar": false, "nearest_neighbours_Å": {"Ti–S": 2.42}, "neighbours": {"Ti": "6 S at 2.42 Å [TiS₆ octahedron]", "S": "3 Ti at 2.42 Å"}, "shortest_distances_of_other_pairs_Å": {"Ti–Ti": 3.41}, "lowest_mixture_of_other_formulas": [{"formula": "Ti13S24", "space_group": "P-1", "share_of_atoms": 0.822, "formation_energy_eV_per_atom": -1.558, "structure_is_from": "the Materials Project"}, {"formula": "TiS3", "space_group": "P2_1/m", "share_of_atoms": 0.178, "formation_energy_eV_per_atom": -1.161, "structure_is_from": "the Materials Project"}], "energy_above_that_mixture_meV_per_atom": -28}, "measured": ["Measured at an unlisted temperature: a = 3.412 Å and c = 5.695 Å (Ehrlich, Zeitschrift für anorganische und allgemeine Chemie 260, 1, 1949; COD 1537865). The relaxed volume is 0.7% larger. In the measured cell, the relaxed fractional coordinates put every atom within 0.03 Å of its measured place.", "The measured enthalpy of formation is −1.406 eV per atom, taken here to be of the form with space group P-3m1 (quoted by Tiwari et al., arXiv:2101.04767, 2021).", "The measured band gap is 0.3 ± 0.1 eV, an indirect gap, at an unstated temperature, by angle-resolved photoemission, on a nearly stoichiometric sample, taken here to be of the form with space group P-3m1 (Barry et al., Journal of Physics C: Solid State Physics, 1983).", "Another published value of the band gap is 0.58 eV, an indirect gap, from Γ to L, at 10 K, by angle-resolved photoemission, on a single crystal, taken here to be of the form with space group P-3m1 (Cui et al., arXiv:1008.1146, 2010).", "The measured bulk modulus is 45.9 GPa, by x-ray diffraction under pressure (from the paper “High Pressure X-ray Diffraction Study of Titanium Disulfide”).", "The measured heat capacity is 22.45 J/(K·mol of atoms), at 298.15 K, by adiabatic calorimetry (Beyer, Journal of Chemical and Engineering Data, 1983).", "The measured standard entropy is 26.07 J/(K·mol of atoms), at 298.15 K, by adiabatic calorimetry (Beyer, Journal of Chemical and Engineering Data, 1983).", "The measured thermal conductivity of the lattice is 6.3 W/(m K), in the basal plane, in a crystal with 1 to 1.5% excess titanium, at 300 K (quoted by Daou et al., arXiv:1504.04135, 2015).", "The measured electron mobility is 15 cm²/(V s), in the basal plane, with 2.8 × 10²⁰ electrons per cm³, at 300 K, by the Hall effect, on a single crystal (Imai et al., arXiv:cond-mat/0111063, 2001).", "A measured enthalpy of formation is usually for about 298 K, and from the elements in their standard states. It includes zero-point motion and the heat that the compound and its elements take up from 0 K, which a calculated formation energy leaves out.", "A measured gap includes the effects of vibrations and of spin–orbit coupling, which usually narrow it, and an optical one is lower again by the exciton's binding. Where the gap is indirect, a value that isn't said to be direct or indirect may be the lowest direct gap.", "Measured: cohesive energy 4.94 eV per atom (heats of formation).", "Measured: cohesive energy 326.2 kcal/mol (CdI2 type).", "Measured: density 3.22 g/cm³ (293 K).", "Measured: density 3.24 g/cm³.", "Measured: density 3.22 g/cm³ (hexagonal).", "Measured: formation enthalpy -407.1 kJ/mol (298 K).", "Measured: formation enthalpy -407.1 kJ/mol (hexagonal, 298 K).", "Measured: formation enthalpy -407.1 kJ/mol, or -1.406 eV/atom (hexagonal, 298 K).", "Measured: optical gap 0.7 eV (C6 (CdI2 type), 298 K, near-stoichiometric, slightly Ti-rich).", "Measured: volume 18.96 Å³/atom (diffraction).", "Measured: volume 19.14 Å³/atom (diffraction)."], "notes_on_the_results": {"notes": ["DFT reaches this structure both by itself and after a learned potential has taken the relaxation's first steps. No distortion of lower symmetry was looked for, except any that an order of spins or orbitals brings, so the crystal may be unstable against one.", "With a gap as narrow as this crystal's, r²SCAN+rVV10 can put the wrong valley lowest, as it does in Ge.", "The crystal's relaxation began in space group P-3m1 with 9 atoms in the primitive cell, and ended within 0.03 Å of a smaller cell in that group.", "Through its 6 S, Ti shares edges with 6 Ti.", "The strongest bonds, judged by their lengths, form layers, and the shortest contact between those is S–S at 3.53 Å.", "Another structure of this formula, one from the Materials Project in space group R-3m, lies 5 meV per atom above the crystal, which counts as a tie, and its volume is about 2% larger.", "No lower state came from starting with parallel or opposed spins.", "The band gap is indirect, from Γ to L. The least direct gap lies at Γ.", "In r²SCAN+rVV10, a gap as narrow as this crystal's is often half the real one, or less."]}, "run_times": {"relaxation_and_ground_state": ["The learned potential PET-MAD, first guess at the structure, which DFT may not use (9 atoms): 13 s on 4 vCPUs (Intel Xeon).", "r²SCAN+rVV10 single point, 13 runs: from 4 s (3 atoms, 288 k-points, light settings) to 9 s (9 atoms, 98 k-points, spin-polarised) on 4 vCPUs (AMD EPYC), summing to 82 s.", "r²SCAN+rVV10 single point (18 atoms, 64 k-points, spin-polarised, light settings): 6 s on 16 vCPUs (AMD EPYC).", "r²SCAN+rVV10 relaxation, 3 runs (9 atoms): from 5 s (144 k-points, 2 steps) to 6 s (144 k-points, 6 steps) on 16 vCPUs (AMD EPYC), summing to 16 s.", "r²SCAN+rVV10 relaxation, 4 runs: from 6 s (3 atoms, 375 k-points, 5 steps) to 14 s (9 atoms, 98 k-points, 7 steps) on 4 vCPUs (AMD EPYC), summing to 33 s.", "r²SCAN+rVV10 single point with band energies, 3 runs (3 atoms, 450 k-points): from 4 s (bands at 6 k-points) to 6 s (bands at 232 k-points) on 4 vCPUs (AMD EPYC), summing to 15 s.", "Together these used 15 vCPU-minutes."]}}